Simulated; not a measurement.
{"formula": "ZrTe2", "space_group": "P-3m1", "property": "pair of antisites", "of": {"defect": "Te and Zr on each other's sites", "ends_as": "another defect, in which an exchanged atom lies far from the site that it was given", "charge": 0}, "method": {"name": "r²SCAN+rVV10 supercell, relaxed in a fixed cell", "program": "dft", "known_error": "It wasn't checked against measurement; in seven tests a larger cell changed it by up to 0.34 eV, and may change it by more where the two atoms aren't neighbours or leave their sites."}, "notes": ["Two nearby atoms of unlike elements, from among Te and Zr, were exchanged in a supercell of 54 atoms that repeats every 12.0 Å, and all atoms were relaxed in the fixed cell.", "The values leave out spin–orbit coupling."], "values": {"energy_to_exchange_two_nearby_atoms_eV": 5.92}, "structure": {"cell": {"a": 3.991, "c": 6.723}, "sites": [["Zr", "1a", 0, 0, 0], ["Te", "2d", "1/3", "2/3", 0.2631]], "relaxed_in": "r²SCAN+rVV10", "starting_structure": "a calculated one from the Materials Project"}, "ground_state": {"method": "r²SCAN+rVV10", "program": "dft", "energy_above_hull_meV_per_atom": 0, "magnetic_order": "none"}, "notes_on_the_results": {"notes": ["The cheapest pair that stays exchanged is Te–Zr (4.94 Å), whose exchange takes 5.92 eV.", "The exchanged Zr ends 2.8 Å from the site that it was given, so the energy is that of what the swap turns into, and not of a plain pair of antisites. The distances that shorten by 0.4 Å or more, to under 3.6 Å, are 1 Te–Zr from 5.60 to 2.83 Å, 4 Te–Zr from 3.96 to 2.86 Å and 1 Zr–Zr from 5.46 to 3.30 Å. One Zr atom moves by 2.8 Å.", "It has a moment of 1.13 μB.", "A learned potential (PET-OMat) gave DFT its first guesses. It also pushed the atoms around this pair to look for other minima, and the lowest that it reached in that way led DFT to the form that counts. Also relaxed: Te–Zr (5.46 Å) from a pushed guess, 0.08 eV higher. Te–Zr (2.90 Å) doesn't count, since on relaxing one of the two atoms goes back to its own site.", "The remaining notes are on the crystal's structure and ground state.", "Spin–orbit coupling takes the ground state's density of states at the Fermi level from 0.20 to 0.26 per eV per atom."]}, "run_times": {"this_property": ["The learned potential PET-OMat, relaxations of a supercell with an antisite pair, 2 runs (54 atoms): 22 s (1 defect position) and 39 s (2 defect positions) on 16 vCPUs (Intel Xeon).", "r²SCAN+rVV10 relaxation in a fixed cell, 5 runs (54 atoms, 18 k-points): from 6.7 min (4 steps) to 32 min (19 steps) on 16 vCPUs (AMD EPYC), summing to 1.8 h.", "r²SCAN+rVV10 single point, 6 runs (54 atoms): from 7.2 min to 26 min (both of those: 18 k-points, spin-polarised) on 16 vCPUs (AMD EPYC), summing to 92 min.", "r²SCAN+rVV10 single point, 2 runs (3 atoms): 4 s (324 k-points) and 11 s (2,250 k-points) on 4 vCPUs (AMD EPYC).", "r²SCAN+rVV10 single point (54 atoms, 5×5×5 k-mesh, spin-polarised): 53 min on 32 vCPUs (Intel Xeon).", "Together these used 81 vCPU-hours.", "Its runs, timed or not, include those on the perfect crystal."]}}